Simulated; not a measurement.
{"formula": "In2Se3", "space_group": "P6_1", "property": "a calculation that gave no result", "of": {"calculation": "a search for hops corrected by DFT", "settings": {"ion": "Se", "by": "interstitial", "charge": 0, "directions": 3}}, "method": {"name": "a search for hops corrected by DFT, for the crystal as relaxed in r²SCAN+rVV10", "program": "UPET 0.3.1, and the DFT code"}, "notes": ["The remaining notes are on the crystal's structure and ground state.", "The gap in r²SCAN+rVV10 is typically 20 to 30% too narrow, by our tests."], "structure": {"cell": {"a": 7.192, "c": 19.346}, "sites": [["In", "6a", 0.0096, 0.3109, 0], ["In", "6a", 0.0167, 0.6717, 0.1389], ["Se", "6a", 0.0305, 0.6643, 0.3514], ["Se", "6a", 0.0418, 0.6946, 0.0029], ["Se", "6a", 0.0748, 0.346, 0.1462]], "relaxed_in": "r²SCAN+rVV10", "starting_structure": "a measured one from the Crystallography Open Database"}, "ground_state": {"method": "r²SCAN+rVV10", "program": "dft", "energy_above_hull_meV_per_atom": 0, "magnetic_order": "none"}, "notes_on_the_results": {"notes": ["No barrier is given for interstitial Se in a neutral cell in all three directions, since one candidate hop's saddle wasn't reached or wasn't sought, and the learned potential's rough energy halfway along it, 0.47 eV in this supercell, leaves open that this hop gives a lower path, once 0.05 eV is allowed for that energy's error. The search ran in the learned potential PET-MAD, in a supercell of 90 atoms that repeats every 12.5 Å, with the crystal's lattice held. The supercell is neutral, but its interstitial may pass charge to the crystal's bands, and a real one may be charged. As the potential relaxes it in this supercell, without DFT, the interstitial can rest in several forms. Form A is a pair of Se atoms 2.35 Å apart that share one Se1 site. Form B, which is 0.06 eV higher, is a pair of Se atoms 2.52 Å apart that share one Se3 site. Form C, which is 0.17 eV higher, is at (0.12, 0.49, 0.22), with 1 In at 2.53 Å and 1 Se at 2.35 Å. Form D, which is 0.33 eV higher, is a pair of Se atoms 2.38 Å apart that share one Se1 site. Form E is 0.34 eV higher, F is 0.56 eV higher and G is 0.74 eV higher. In r²SCAN+rVV10, form A is the lowest, and form B is 0.18 eV higher and form C is 0.19 eV higher. Energies are counted from the interstitial's lowest form, and the potential's values, in the same supercell, are in brackets. Those values, all of the potential's other figures below and the lengths of the hops come from structures that the potential relaxed and DFT didn't. The interstitial's hops calculated in r²SCAN+rVV10 are one from form C to form D, in which 2 atoms move together, by 1.92 and 1.15 Å, with its saddle at 0.51 eV (0.51); one from form B to form D, in which 3 atoms move together, by 3.04, 1.70 and 1.31 Å, at 0.64 eV (0.62). The potential's own energies, on structures that it relaxed and DFT didn't, give 0.62 eV in this supercell. Taken as they stand, DFT's give a path in all three directions at 0.64 eV. That figure is at best an upper limit, and doesn't count as a value. The path also needs 2 other kinds of hop, with lower saddles, which only the potential calculated. For such a defect a potential can be much farther from DFT than for a simple ion in a salt. In the supercell the potential has 0.28 eV for the saddle that limits its own easiest path, and on the same structures, with no atom moved, a second potential, PET-OMat, has 0.30 eV."]}, "run_times": {"this_calculation": ["The learned potential PET-MAD, relaxations and nudged elastic bands for an interstitial's hops, then single points of the smaller cell in PET-OMat (91 atoms, at least 17 paths, minima and saddles relaxed again with 271 atoms): 4.2 h on 16 vCPUs (AMD EPYC).", "The learned potential PET-MAD, finite-difference Hessian to precondition DFT's steps, 5 runs (91 atoms): 65 to 86 s each on 4 vCPUs (AMD EPYC), summing to 6.3 min.", "r²SCAN+rVV10 single point, 10 runs (91 atoms, 1 k-point, spin-polarised): 44 to 82 s each on 16 vCPUs, summing to 8.8 min.", "Together these used 70 vCPU-hours."]}}